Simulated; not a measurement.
{"defect": "a dangling bond on Ge, backed by two Si and one Ge", "passivant": "Cl", "place": "0.9 Å into the Si₀.₅Ge₀.₅ from interface 1, relaxed Si₀.₅Ge₀.₅(001) under SiO₂", "stack": "SiO₂ on relaxed Si₀.₅Ge₀.₅(001)", "series": ["one dangling bond's passivants (at H106, a dangling bond on Ge, backed by two Si and one Ge) in a stack of SiO₂ on relaxed Si₀.₅Ge₀.₅(001), by the passivant", "Cl on the dangling bonds in a stack of SiO₂ on relaxed Si₀.₅Ge₀.₅(001)", "Cl, at the dangling bond that H106 leaves in a stack of SiO₂ on relaxed Si₀.₇₅Ge₀.₂₅(001), and in stacks of the same bonding, by the channel's share of Ge"], "model": "The clean cell has 212 atoms and is 11.1 × 11.1 Å in the plane. It repeats 18 Å of Si₀.₅Ge₀.₅ and 12 Å of amorphous SiO₂, with no vacuum. In the plane the Si₀.₅Ge₀.₅ has r²SCAN's lattice constant (a = 5.550 Å). The alloy is ordered, but its atoms that bond to the film's anions are all Si, and those that bear H are Ge. Its band edges are those of a 16-atom cell, which in r²SCAN lay within 0.06 eV (about 10% of the gap) of the mean of six random 64-atom ones. The film is one small, fully bonded network of about 2.2 g/cm³, which stands in for the glass. The channel's atoms with one, two and three bonds to O number 5, 2 and 1 at interface 1, and 4, 3 and 2 at interface 2. The cell is one of 48 networks that were annealed by switching bonds under a model of springs, with four H atoms on chosen sorts of site. The learned potential PET-MAD relaxed the lowest, and r²SCAN chose among eight for a low energy, a clean gap, a small field in the channel and a usual density. The cell was aged until 47 anneals and pushes with PET-MAD proposed nothing that r²SCAN put 0.01 eV lower. r²SCAN then relaxed its atoms and its period. A real interface has many local structures, and this is only one.", "method": "Plane-wave PAW DFT in our DFT code, with waves that fade out about a cutoff of 510 eV and end at 561, the one k-point (¼, ¼, ¼) and 0.01 eV of Gaussian smearing. The meta-GGA r²SCAN and the screened hybrid HSE06 each relaxed all the atoms, at a fixed lattice. The learned potential PET-MAD, which knows no charge, relaxed 10 starts of the bare defect and 40 with the passivant, and proposed their forms. Rough neutral single points, and then the relaxed states' orbitals, suggested which charges could be stable with the Fermi level between about -1.6 and 2.5 eV on HSE06's scale below. No charge past ±4 was tried, nor past ±2 in a cell that differs from the clean one only by an O atom or an added H. r²SCAN relaxed the likeliest forms, and any that were built by rule, with the charge +3, +2, +1, 0 or −1 when bare and 0 with the passivant. In each charge that the passivated one held, it also relaxed any new form among the lowest two that another learned potential found from those forms and 32 or more distortions. For the passivated defect that search had two rounds, whose starts and forms are counted together, repeats included. The second had more and other distortions, and handed up to twice as many forms to r²SCAN. HSE06 relaxed the lowest of them, and further starts. Each charge's lowest state was then solved again with a free spin and a search for lower electronic states. A charge counts only if it stays at the defect, and its periodic images are removed by this study's own solution of Komsa and Pasquarello's model for layered dielectrics. The single points are only of the charges that HSE06 holds. So small a cell can't show a shallow level. A layer's band edges are calculated apart, in the same functional on a k-mesh, and lined up by the potential at its inner atoms. They are the bulk material's, and lack a thin layer's confinement, though a monolayer's are those of the lone sheet. A crystal's have r²SCAN's shift from spin–orbit coupling, which nothing else has, and a glass's lie in the tails of its bands. No energy has vibrations or temperature.", "known_errors": "Against 10 measured activation energies of H₂'s reaction with dangling bonds and of the H's loss, with zero-point terms, HSE06 was 0.35 eV off on average (16% of their size). That missed our marks, but beat predicting no change between like cases. The others' mean misses were: HISS 0.36 eV (17%), r²SCAN 0.39 eV (18%). At the Si and Ge of a channel, its barriers counted from H₂ in the gas were on average 0.33 eV too low (21%), and its energies to free an H atom 0.48 eV too high (18%). Some of the measured barriers count from H₂ dissolved in the oxide, which could move that first error by 0.1 eV (6%) either way. Those are all in Si, SiGe, SiC or SiO₂, and no other material's, passivant's or step's energy was checked. r²SCAN's anharmonic X–H stretches were on average 2.6% from 12 measured ones, some of them on free surfaces. That failed our check, as it did no better between like cases than predicting no change. Against 10 measured levels of dangling bonds at Si and SiC under SiO₂, HSE06 was 0.58 eV off on average (28% of the gap). That failed our check, as it did no better between like cases than predicting no change. On Si its +1/0 levels were on average 0.31 eV too low (28%), and its 0/−1 levels 0.13 eV too high (12%). On SiC those of a C adatom over a second-layer C, which may not be the measured centre, were 2.01 eV too high (62%). Against 46 measured levels of main-group defects in bulk crystals, placed in the middle of such stacks' channels, HSE06 gave a value for 43, and was 0.13 eV off on average (7% of the gap). That missed our marks, but beat predicting no change between like cases. Against 24 measured levels of transition metals placed likewise, HSE06 was 0.18 eV off on average (13% of the gap). That passed our check. Against 9 measured levels in insulators, which are less surely assigned, HSE06 gave a value for 7, and was 0.54 eV off on average (8% of the insulator's calculated gap), mostly too low. That missed our marks, but beat predicting no change between like cases. Against 36 measured valence offsets at insulators, HSE06 was 0.73 eV off on average (36% of their size), mostly too low. That missed our marks, but beat predicting no change between like cases. HSE06's isotropic hyperfine couplings were a median of 22% from 9 measured ones. That missed our marks, but beat predicting no change between like cases. This stack's HSE06 barrier for electrons from Si₀.₅Ge₀.₅ into amorphous SiO₂, as a mean over its interfaces, is 0.82 eV (27%) under one laboratory's measurement. A 4×4 k-mesh moved r²SCAN's formation energies of seven defects by up to 0.03 eV (about 1%) in a stack on Si that is 12 Å wide, and a Si vacancy's by 0.18 eV (about 5%) in one of 11 Å. The search for forms had one round unless the method says two, and it can miss a lower one, above all in a glass. After one round, a harder search put some charge over 0.1 eV lower in r²SCAN in 18 of 70 random defects, by 0.55 eV on average (19% of those formation energies) and up to 1.3. After two, a third round did so in 8 of 50 others, by 0.47 eV on average (23% of those formation energies) and up to 1.0. A state with fewer than two unpaired electrons had our DFT code's light search for lower electronic states, and its standard one lowered none of 180 such states. In 139 defects, VASP's r²SCAN levels on the same structures differed by 0.02 eV on average (0.8% of the first layer's HSE06 gap). In 73 cases drawn at random, a wider search from another seed found a passivated form over 0.1 eV lower in r²SCAN for 21, by up to 3.44 eV (74% of its binding energy). In 69 cases, VASP's r²SCAN binding energy on the same structures differed by 0.03 eV on average (0.5%).", "notes": ["The stack was built round an H atom at this site, so a larger passivant may have less room than one that was there as the insulator grew.", "In each charge the search preferred forms in which the passivant stays as a cap on that atom. One with other bonds can be lower.", "Bare: At a level outside the gap of Si₀.₅Ge₀.₅, one of the two charges would in time give its carrier to those bands. It stays at the defect here, since this thin cell's gap is wider or its own atoms hold it.", "With the passivant: No other charge was run, as no form had an orbital at the defect that could take one in that range. This cell can't show a shallow level."], "conventions": "Edges, levels and orbitals count from each functional's own valence edge of Si₀.₅Ge₀.₅, where that layer comes nearest to the bare defect. A built-in field makes that edge vary with depth, which moves any energy that changes the charge. A binding energy is what it takes to remove the passivant, and a reaction energy is negative where passivation gives energy off. An energy at an edge or at mid-gap has the Fermi level there in Si₀.₅Ge₀.₅, and each defect in its lowest held charge. Atoms keep their numbers in the clean stack, added ones follow those, and z runs across the layers. Each near atom is at its periodic image nearest the defect, so a bond may cross the cell's edge. An IAO charge is an atom's charge in our DFT code's intrinsic atomic orbitals.", "band_edges_eV": {"HSE06": {"Si₀.₅Ge₀.₅": {"valence": 0.0, "conduction": 0.93}, "amorphous SiO₂": {"valence": -4.28, "conduction": 3.19}}, "HISS": {"Si₀.₅Ge₀.₅": {"valence": 0.0, "conduction": 1.18}, "amorphous SiO₂": {"valence": -4.83, "conduction": 3.71}}, "TASK": {"Si₀.₅Ge₀.₅": {"valence": 0.0, "conduction": 0.9}, "amorphous SiO₂": {"valence": -4.03, "conduction": 4.47}}, "r²SCAN": {"Si₀.₅Ge₀.₅": {"valence": 0.0, "conduction": 0.6}, "amorphous SiO₂": {"valence": -3.65, "conduction": 2.71}}, "G₀W₀ from HSE06, in the bulk crystal, on HSE06's scale, with no like correction to the defect's levels": {"known_error": "G₀W₀'s edges aren't shown to be better than the hybrids'. It has no vertex terms or vibrations, its gap of Si is 1.41 eV, or 26% over the 1.12 measured at room temperature, and a start from r²SCAN made seven crystals' gaps 6 to 15% narrower.", "Si₀.₅Ge₀.₅": {"valence": -0.55, "conduction": 0.62}}}, "binding_energy_eV": {"against a free Cl atom": {"with both in charge 0": {"HSE06": 3.34, "HISS": 3.41, "r²SCAN": 3.5}, "at the valence edge": {"HSE06": 3.34, "HISS": 3.41, "r²SCAN": 3.5}, "at mid-gap": {"HSE06": 3.18, "HISS": 3.41, "r²SCAN": 3.29}, "at the conduction edge": {"HSE06": 2.72, "HISS": 2.82, "r²SCAN": 3.0}}}, "reaction_energy_at_mid-gap_eV": {"exchanging atoms with Cl₂ molecules": {"HSE06": -1.88, "HISS": -2.2, "r²SCAN": -2.0}, "from HCl, giving off 1/2 H₂": {"HSE06": -0.9, "HISS": -1.18, "r²SCAN": -1.03}}, "effect on the gap of Si₀.₅Ge₀.₅": {"bare, it has a deep level in the gap; with the passivant, it is neutral across the gap": ["HSE06", "HISS", "r²SCAN"]}, "lowest_held_charges_as_the_Fermi_level_rises_through_that_gap": {"bare": {"HSE06": ["0", "−1"], "HISS": ["0", "−1"], "TASK": ["0", "−1"], "r²SCAN": ["0", "−1"]}, "passivated": {"HSE06": ["0"], "HISS": ["0"], "r²SCAN": ["0"]}}, "charge_transition_levels_eV": {"bare": {"+1/0": {"HSE06": -0.4, "HISS": -0.32, "TASK": -0.67}, "0/−1": {"HSE06": 0.3, "HISS": 0.6, "TASK": 0.15, "r²SCAN": 0.09}}, "passivated": "No deep level was found."}, "agreement_of_the_functionals": {"spread_of_the_binding_energy_at_mid-gap": "0.23 eV, or 7% of HSE06's binding energy", "all_give_the_reaction_with_the_elements_one_sign": true, "all_give_one_effect_on_the_gap": true}, "bare_at_mid-gap_in_HSE06": [{"charge": "−1", "net_spin_moment_mu_B": 0, "atoms": [{"atom": "Ge102", "bonds_angstrom": {"Si105": 2.451, "Si94": 2.457, "Ge91": 2.526}, "bond_angles_degrees": [95.3, 95.3, 102.4], "iao_charge": -0.31, "iao_charge_in_the_clean_stack": -0.05}], "largest_move_of_a_host_atom_angstrom": {"within 5 Å": 0.46, "beyond": 0.05}, "localised_orbitals": [{"eV": -0.18, "spin": "both", "filling": 1.0, "share_on_the_near_atoms": 0.66, "largest_shares": {"Ge102": 0.39, "Si94": 0.08}}], "included_correction_for_periodic_images_eV": 0.05}], "passivated_in_HSE06": [{"charge": "0", "net_spin_moment_mu_B": 0, "atoms": [{"atom": "Cl213", "bonds_angstrom": {"Ge102": 2.175}, "iao_charge": -0.27}, {"atom": "Ge102", "bonds_angstrom": {"Cl213": 2.175, "Si105": 2.399, "Si94": 2.407, "Ge91": 2.476}, "bond_angles_degrees": [100.0, 106.9, 107.9, 109.1, 109.9, 121.8], "iao_charge": 0.14, "iao_charge_in_the_clean_stack": -0.05}], "new_bonds_angstrom": {"Ge102–Cl213": 2.18}, "largest_move_of_a_host_atom_angstrom": {"within 5 Å": 0.22, "beyond": 0.07}, "included_correction_for_periodic_images_eV": 0.0, "near_atoms_angstrom": {"Ge102": [-0.62, 0.8, -0.4], "Cl213": [0.62, -0.8, 0.4], "Si94": [-2.02, -0.48, -1.89], "Si105": [-1.53, 2.03, 1.44], "Ge91": [0.87, 2.28, -1.71], "O158": [1.69, 1.69, 1.89], "O212": [-2.0, -2.6, 0.44], "O209": [-0.45, 3.12, 1.96], "O150": [-2.2, 1.32, 2.73], "O155": [3.15, -0.49, 2.05], "Si133": [3.18, 1.09, 1.98], "O143": [-2.69, 2.79, 0.62], "O178": [-0.48, -2.84, 2.67], "Si97": [2.85, -2.64, -0.66], "Ge89": [0.92, -3.38, -1.88], "O195": [2.71, -2.75, 1.0], "Si90": [3.64, -0.64, -1.76], "Si141": [-1.4, -3.6, 1.56], "Si117": [3.77, -1.96, 1.93]}}], "run_times": ["r²SCAN relaxation in our DFT code, 10 runs (211 to 212 atoms): 49 to 766 s each on 16 vCPUs (AMD EPYC, Intel Xeon).", "search of the defect's forms with the learned potential PET-MAD, 3 runs (211 to 212 atoms): 143 to 195 s each on 16 vCPUs (AMD EPYC, Intel Xeon).", "r²SCAN single point with a search for lower states in our DFT code, 7 runs (211 to 212 atoms): 142 to 864 s each on 16 vCPUs (AMD EPYC, Intel Xeon).", "r²SCAN rough single points on the proposed forms in our DFT code, 2 runs (211 to 212 atoms): 65 to 157 s each on 16 vCPUs (AMD EPYC, Intel Xeon).", "HSE06 relaxation in our DFT code, 4 runs (211 to 212 atoms): 351 to 678 s each on 16 vCPUs (AMD EPYC, Intel Xeon).", "HSE06 single point with a search for lower states in our DFT code, 2 runs (212 atoms): 34 to 36 s each on one H100.", "HSE06 single point with a search for lower states in our DFT code, 3 runs (211 atoms): 493 to 1,040 s each on 32 vCPUs (AMD EPYC, Intel Xeon).", "HISS single point with a search for lower states in our DFT code, 4 runs (211 to 212 atoms): 46 to 56 s each on one H200.", "TASK single point with a search for lower states in our DFT code, 4 runs (211 to 212 atoms): 108 to 327 s each on 16 vCPUs (AMD EPYC, Intel Xeon).", "r²SCAN relaxation in our DFT code, 2 runs (212 atoms): 11 to 12 s each on one H100.", "relaxations with a learned potential, and not DFT, 2 runs (212 atoms): 4 to 8 s each on one shared H100.", "r²SCAN single point with a search for lower states in our DFT code (212 atoms): 12 s on one H100.", "HSE06 relaxation in our DFT code (212 atoms): 15 s on one H100.", "HISS single point with a search for lower states in our DFT code (212 atoms): 49 s on one H100."]}